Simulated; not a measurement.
{"property": "binding energies and charge levels of a defect pair", "host": "α-Al₂O₃", "formula": "Al2O3", "space_group": "R-3c", "defect": "Ga on a site of Al next to N on a site of O", "symbol": "Ga_Al–N_O", "method": "The defects' values and the gaps are calculated by DFT, and not measured. The main ones are the hybrid HSE06's, with PBE0's and r²SCAN's beside them where those were obtained. The program is the DFT code, a plane-wave PAW code, at 420 eV, with one mean-value k-point in each supercell. In every functional the cell is held at r²SCAN's lattice, and the host's sites and the distances between them are r²SCAN's. At each charge r²SCAN relaxed many starts in the small cell (sites, bonds made or broken, spins and random moves), and the best of those in the main cell. HSE06 then relaxed the best few at the charges that might be stable, with further starts where a carrier might settle on one atom. PBE0, whose gap is wider, relaxed HSE06's lowest states again. Charged cells have Kumagai and Oba's correction (Phys. Rev. B 89, 195205), by our own code, with the static permittivity. Band edges are the perfect crystal's in the same functional, a hybrid's from a coarse mesh plus r²SCAN's change to a fine one, and they aren't shifted to the measured gap. As a check of the size, r²SCAN's lowest structures were relaxed again in the large cell. There is no spin–orbit coupling, dispersion term or vibrational energy. Each run's spin is collinear and fixed. Open shells with no net spin were tried only on dangling bonds in a covalent crystal, or where some moments had turned over by themselves. Holes on separate anions were mostly tried only with parallel spins, so their net spin is undecided.", "known_error": "Against 60 measured levels of pairs, most of them in Si and none a deep one in an oxide, this method's HSE06 missed by 0.09 eV on average and by at most 0.42, so close levels or spins may be in the wrong order, and 14 of the 60 came out metastable or at or beyond a band's edge. Against 18 measured binding energies HSE06 missed by 0.21 eV on average and by at most 0.74, nearly always binding too strongly. Other functionals' values weren't checked against measurements. Levels in wide-gap oxides and nitrides are probably less sure, since they move with the share of exact exchange. The large cell moved about 95% of r²SCAN's levels and bindings by 0.09 eV or less, though it tends to move a layered host's further. Searching 61 defects again, with three times the random moves, found a lower state in HSE06 for 5 of them, by 0.2 to 0.5 eV, and at 7 of 183 stable charges.", "definitions": "The two parts are nearest neighbours of their kinds of site, and an interstitial lies beside its partner or on an atom beside it. A binding energy is the separate parts' energy less the pair's, so it's positive where they attract. At a fixed charge the parts share it in the cheapest way that their counted states allow, which may leave a hole (h⁺) or an electron (e⁻) to the crystal. At a given Fermi level each has its own stable charge, and electrons come and go at that level. A neutral defect is the lowest of its neutral state and its charged ones with their carriers given to the crystal, at the band's edge or self-trapped. Each charge has the lowest sites, shape and spin that were found for it, so a level may join states on unlike sites. Levels are thermodynamic. Stable charges, structures and unlabelled values are HSE06's. A level at or just beyond an edge is of a localised state, and may lie inside the real gap, above all where HSE06's is too narrow. Another functional's values are for the same charges, from its own valence band, and may lie outside its own gap. They're left out where no such state was obtained in it, or its lowest isn't counted. A state isn't counted if a carrier has over 30% of its weight spread on the far half of the atoms, so shallow, hydrogen-like levels are missing, and such a donor or acceptor shows as charged across the gap. Nor is one in which the host breaks down at an extreme charge, by joining its anions with more holes than the parts bring or by further atoms leaving their sites, though most that have a milder charge's shape do count, as do most pairs with v_O at +2. Such states weren't searched in full. A state's energy is its cell's less the perfect cell's, with its electrons exchanged at the valence band's top and no reservoir for its atoms. Its nearest atoms are in Å from its middle. An atom's moment is the spin in its share of the cell, which can be a neighbour's dangling bond's. A small v is a vacancy.", "notes_with_values_in_HSE06_unless_they_name_another_method": ["Some of these results are doubtful; see the notes after them."], "band_gap_eV": {"HSE06": 8.11, "PBE0": 8.86, "r2SCAN": 7.14}, "binding_energies": {"at_fixed_charge": [{"reaction": "Ga_Al(0) + N_O(+4) → Ga_Al–N_O(+4)", "binding_eV": {"HSE06": 0.3, "PBE0": 0.3, "r2SCAN": 0.22, "r2SCAN_in_the_large_cell": 0.28}}, {"reaction": "Ga_Al(0) + N_O(+3) → Ga_Al–N_O(+3)", "binding_eV": {"HSE06": 0.22, "PBE0": 0.22, "r2SCAN": 0.21, "r2SCAN_in_the_large_cell": 0.26}}, {"reaction": "Ga_Al(0) + N_O(+2) → Ga_Al–N_O(+2)", "binding_eV": {"HSE06": 0.21, "PBE0": 0.21, "r2SCAN": 0.21, "r2SCAN_in_the_large_cell": 0.24}}, {"reaction": "Ga_Al(0) + N_O(+1) → Ga_Al–N_O(+1)", "binding_eV": {"HSE06": 0.14, "PBE0": 0.14, "r2SCAN": 0.17, "r2SCAN_in_the_large_cell": 0.17}}, {"reaction": "Ga_Al(0) + N_O(0) → Ga_Al–N_O(0)", "binding_eV": {"HSE06": 0.11, "PBE0": 0.11, "r2SCAN": 0.12, "r2SCAN_in_the_large_cell": 0.12}}, {"reaction": "Ga_Al(0) + N_O(-1) → Ga_Al–N_O(-1)", "binding_eV": {"HSE06": 0.33, "PBE0": 0.33, "r2SCAN": 0.34, "r2SCAN_in_the_large_cell": 0.34}}], "by_fermi_level_in_HSE06": [{"fermi_level": "the valence band's top", "reaction": "Ga_Al(+1) + N_O(+4) + e⁻ → Ga_Al–N_O(+4)", "binding_eV": {"HSE06": 0.13}}, {"fermi_level": "mid-gap", "reaction": "Ga_Al(0) + N_O(-1) → Ga_Al–N_O(-1)", "binding_eV": {"HSE06": 0.33}}, {"fermi_level": "the conduction band's bottom", "reaction": "Ga_Al(-2) + N_O(-1) → Ga_Al–N_O(-1) + 2 e⁻", "binding_eV": {"HSE06": -0.89}}], "between_neutral_defects_in_HSE06": {"binding_eV": {"HSE06": 0.11}, "with_their_carriers_in_the_crystal": []}, "further_apart_in_r2SCAN": {"charge": -1, "about": "Some pairings beyond nearest neighbours, on the nearest pair's kinds of site, each relaxed once at its spin, with no search. A negative energy means that it's bound more strongly.", "pairings": [{"sites_apart_Å": 3.22, "energy_above_the_nearest_pair_eV": {"r2SCAN": 0.31}}, {"sites_apart_Å": 3.43, "energy_above_the_nearest_pair_eV": {"r2SCAN": 0.3}}, {"sites_apart_Å": 3.56, "energy_above_the_nearest_pair_eV": {"r2SCAN": 0.34}}, {"sites_apart_Å": 3.86, "energy_above_the_nearest_pair_eV": {"r2SCAN": 0.37}}, {"sites_apart_Å": 4.16, "energy_above_the_nearest_pair_eV": {"r2SCAN": 0.36}}, {"sites_apart_Å": 4.33, "energy_above_the_nearest_pair_eV": {"r2SCAN": 0.35}}]}}, "stable_charges_in_HSE06": [4, 3, 2, 1, 0, -1], "charge_transition_levels": [{"transition": "(+4/+3)", "above_valence_band_eV": {"HSE06": 0.27, "PBE0": 0.65, "r2SCAN": -0.62, "r2SCAN_in_the_large_cell": -0.58}, "below_conduction_band_in_HSE06_eV": 7.84}, {"transition": "(+3/+2)", "above_valence_band_eV": {"HSE06": 0.97, "PBE0": 1.35, "r2SCAN": -0.07, "r2SCAN_in_the_large_cell": -0.05}, "below_conduction_band_in_HSE06_eV": 7.14}, {"transition": "(+2/+1)", "above_valence_band_eV": {"HSE06": 1.18, "PBE0": 1.57, "r2SCAN": 0.14, "r2SCAN_in_the_large_cell": 0.16}, "below_conduction_band_in_HSE06_eV": 6.92}, {"transition": "(+1/0)", "above_valence_band_eV": {"HSE06": 1.3, "PBE0": 1.68, "r2SCAN": 0.58, "r2SCAN_in_the_large_cell": 0.59}, "below_conduction_band_in_HSE06_eV": 6.81}, {"transition": "(0/-1)", "above_valence_band_eV": {"HSE06": 2.71, "PBE0": 3.1, "r2SCAN": 2.01, "r2SCAN_in_the_large_cell": 2.01}, "below_conduction_band_in_HSE06_eV": 5.39}], "parts_alone": {"Ga_Al": {"stable_charges_in_HSE06": [1, 0, -2], "charge_transition_levels": [{"transition": "(+1/0)", "above_valence_band_eV": {"HSE06": 0.16, "PBE0": 0.54}, "below_conduction_band_in_HSE06_eV": 7.94}, {"transition": "(0/-2)", "above_valence_band_eV": {"HSE06": 7.5, "PBE0": 7.88, "r2SCAN": 6.73, "r2SCAN_in_the_large_cell": 6.73}, "below_conduction_band_in_HSE06_eV": 0.61}], "levels_of_metastable_charges_between": [{"transition": "(0/-1)", "above_valence_band_eV": {"HSE06": 7.8, "PBE0": 8.19, "r2SCAN": 6.99, "r2SCAN_in_the_large_cell": 6.99}, "below_conduction_band_in_HSE06_eV": 0.31}, {"transition": "(-1/-2)", "above_valence_band_eV": {"HSE06": 7.19, "PBE0": 7.57, "r2SCAN": 6.47, "r2SCAN_in_the_large_cell": 6.46}, "below_conduction_band_in_HSE06_eV": 0.91}]}, "N_O": {"stable_charges_in_HSE06": [4, 3, 2, 1, 0, -1], "charge_transition_levels": [{"transition": "(+4/+3)", "above_valence_band_eV": {"HSE06": 0.18, "PBE0": 0.57, "r2SCAN": -0.63, "r2SCAN_in_the_large_cell": -0.61}, "below_conduction_band_in_HSE06_eV": 7.92}, {"transition": "(+3/+2)", "above_valence_band_eV": {"HSE06": 0.97, "PBE0": 1.35, "r2SCAN": -0.07, "r2SCAN_in_the_large_cell": -0.07}, "below_conduction_band_in_HSE06_eV": 7.14}, {"transition": "(+2/+1)", "above_valence_band_eV": {"HSE06": 1.11, "PBE0": 1.5, "r2SCAN": 0.1, "r2SCAN_in_the_large_cell": 0.1}, "below_conduction_band_in_HSE06_eV": 7.0}, {"transition": "(+1/0)", "above_valence_band_eV": {"HSE06": 1.27, "PBE0": 1.65, "r2SCAN": 0.53, "r2SCAN_in_the_large_cell": 0.54}, "below_conduction_band_in_HSE06_eV": 6.84}, {"transition": "(0/-1)", "above_valence_band_eV": {"HSE06": 2.94, "PBE0": 3.32, "r2SCAN": 2.23, "r2SCAN_in_the_large_cell": 2.23}, "below_conduction_band_in_HSE06_eV": 5.17}]}}, "states": [{"method": "HSE06", "charge": 5, "stable_for_fermi_levels_eV": null, "net_spin_μB": 0, "structure": "One Ga lies 0.33 Å from a 6-fold site of Al, with 5 O at 1.82 to 2.29 Å. One N lies between the sites, with 3 O at 1.39 to 1.41 Å and 1 Al at 2.15 Å. A 4-fold site of O is empty, 2.26 Å from the Ga and 3.69 Å from the N. Those two atoms are 2.92 Å apart. Of the host's other atoms, these have drawn apart: O–Al from 1.97 to 2.87 Å.", "energy_eV": {"HSE06": -3059.329}, "of_which_Kumagai_Oba_correction_eV": 4.367}, {"method": "HSE06", "charge": 4, "stable_for_fermi_levels_eV": [0.0, 0.27], "net_spin_μB": 1, "structure": "One N lies between the sites, with 2 O at 1.34 to 1.36 Å and 1 Al at 2.25 Å. One Ga lies on a 6-fold site of Al, with 5 O at 1.81 to 2.12 Å. A 4-fold site of O is empty, 1.34 Å from the N and 2.19 Å from the Ga. Those two atoms are 3.43 Å apart. Of the host's other atoms, these have drawn apart: O–Al from 1.97 to 2.78 Å. Its largest moments, in μB, are 0.60 on N, 0.14 on O and 0.12 on O.", "energy_eV": {"HSE06": -3059.75}, "of_which_Kumagai_Oba_correction_eV": 2.819, "nearest_atoms": ["N 0.17 -0.97 1.23", "Ga -0.48 1.15 -1.38", "O -0.82 -0.48 1.99", "O 0.98 -1.61 2.10", "O -1.39 2.57 -2.04", "O 1.28 1.15 -1.96", "O -1.15 -0.49 -1.97", "O -1.75 1.03 0.20", "O 0.36 2.33 0.17", "Al -0.50 -1.91 -0.81", "Al -0.35 1.36 1.49", "Al 2.28 -0.22 1.05", "Al -0.49 -1.82 3.40", "O 1.28 0.95 2.28", "O 0.50 -3.13 0.10"], "next_state_found": {"method": "HSE06", "higher_by_eV": {"HSE06": 0.15}, "net_spin_μB": 1, "structure": "One Ga lies 0.31 Å from a 6-fold site of Al, with 5 O at 1.78 to 2.27 Å and 1 N at 2.27 Å. One N lies between the sites, with 2 O at 1.35 Å and 1 Ga at 2.27 Å. A 4-fold site of O is empty, 2.12 Å from the Ga and 1.37 Å from the N. Those two atoms are 2.27 Å apart. Of the host's other atoms, these have drawn apart: O–Al from 1.97 to 2.76 Å. Its largest moments, in μB, are 0.60 on N, 0.14 on O and 0.13 on O."}}, {"method": "HSE06", "charge": 3, "stable_for_fermi_levels_eV": [0.27, 0.97], "net_spin_μB": 0, "structure": "One N lies between the sites, with 2 O at 1.45 to 1.47 Å and 3 Al at 2.09 to 2.29 Å. One Ga lies on a 6-fold site of Al, with 5 O at 1.81 to 2.12 Å. A 4-fold site of O is empty, 1.12 Å from the N and 2.17 Å from the Ga. Those two atoms are 3.20 Å apart. Of the host's other atoms, these have drawn apart: O–Al from 1.97 to 2.77 Å.", "energy_eV": {"HSE06": -3059.483}, "of_which_Kumagai_Oba_correction_eV": 1.655, "nearest_atoms": ["N 0.18 -0.90 1.09", "Ga -0.49 1.12 -1.30", "O -0.88 -0.46 1.98", "O 1.00 -1.61 2.08", "O -1.39 2.53 -1.98", "O 1.27 1.12 -1.90", "O -1.16 -0.52 -1.89", "O -1.78 1.03 0.23", "Al -0.47 -1.91 -0.63", "Al 2.16 -0.27 1.13", "Al -0.32 1.27 1.58", "O 0.36 2.29 0.24", "Al -0.46 -1.81 3.35", "O 0.52 -3.23 0.15", "O 1.30 0.96 2.41"], "next_state_found": {"method": "HSE06", "higher_by_eV": {"HSE06": 0.21}, "net_spin_μB": 0, "structure": "One N lies between the sites, with 2 O at 1.45 to 1.47 Å, 1 Ga at 2.09 Å and 1 Al at 2.10 Å. One Ga lies on a 6-fold site of Al, with 5 O at 1.81 to 2.16 Å and 1 N at 2.09 Å. A 4-fold site of O is empty, 1.17 Å from the N and 2.00 Å from the Ga. Those two atoms are 2.09 Å apart. Of the host's other atoms, these have drawn apart: O–Al from 1.97 to 2.77 Å."}}, {"method": "HSE06", "charge": 2, "stable_for_fermi_levels_eV": [0.97, 1.18], "net_spin_μB": 1, "structure": "One N lies 0.65 Å from a 4-fold site of O, with 1 O at 1.43 Å and 3 Al at 1.96 to 2.11 Å. One Ga lies on a 6-fold site of Al, with 5 O at 1.82 to 2.13 Å. Those two atoms are 2.64 Å apart. Of the host's other atoms, these have drawn apart: O–Al from 1.97 to 2.88 Å. Its largest moments, in μB, are 0.72 on N.", "energy_eV": {"HSE06": -3058.514}, "of_which_Kumagai_Oba_correction_eV": 0.774, "nearest_atoms": ["N 0.27 -0.83 0.99", "Ga -0.27 0.83 -0.99", "O -0.62 -0.74 2.11", "O -1.17 2.25 -1.70", "O 1.49 0.84 -1.60", "O -0.95 -0.78 -1.65", "Al -0.26 -2.13 -0.38", "O -1.61 0.80 0.50", "Al -0.06 1.02 1.85", "Al 2.31 -0.61 1.47", "O 0.58 2.06 0.53", "O 1.55 -1.90 2.72", "O -1.91 -2.13 0.46"], "next_state_found": {"method": "HSE06", "higher_by_eV": {"HSE06": 0.12}, "net_spin_μB": 1, "structure": "One N lies 0.89 Å from a 4-fold site of O, with 1 O at 1.44 Å and 2 Al at 1.88 to 2.00 Å. One Ga lies on a 6-fold site of Al, with 5 O at 1.82 to 2.06 Å. Those two atoms are 3.01 Å apart. Its largest moments, in μB, are 0.74 on N."}}, {"method": "HSE06", "charge": 1, "stable_for_fermi_levels_eV": [1.18, 1.3], "net_spin_μB": 0, "structure": "One N lies 0.40 Å from a 4-fold site of O, with 1 O at 1.58 Å, 3 Al at 1.92 to 2.24 Å and 1 Ga at 1.96 Å. One Ga lies on a 6-fold site of Al, with 5 O at 1.90 to 2.08 Å and 1 N at 1.96 Å. Those two atoms are 1.96 Å apart. Of the host's other atoms, these have drawn apart: O–Al from 1.97 to 2.90 Å.", "energy_eV": {"HSE06": -3057.331}, "of_which_Kumagai_Oba_correction_eV": 0.213, "nearest_atoms": ["N -0.47 -0.81 -0.28", "Ga 0.47 0.81 0.28", "O -1.01 -1.57 1.00", "O -0.46 2.23 -0.57", "O 2.19 0.90 -0.56", "Al -1.98 -0.57 -1.43", "Al 0.76 -1.96 0.75", "O 1.27 2.08 1.65", "O -0.98 0.93 1.70", "O 1.30 -0.48 1.67", "Al 0.46 -2.05 -1.90", "O -0.18 -3.28 -0.60"], "next_state_found": {"method": "HSE06", "higher_by_eV": {"HSE06": 0.01}, "net_spin_μB": 2, "structure": "One N lies on a 4-fold site of O, with 3 Al at 1.92 to 2.26 Å and 1 Ga at 2.31 Å. One Ga lies on a 6-fold site of Al, with 5 O at 1.84 to 2.09 Å and 1 N at 2.31 Å. Those two atoms are 2.31 Å apart. Its largest moments, in μB, are 1.55 on N."}}, {"method": "HSE06", "charge": 0, "stable_for_fermi_levels_eV": [1.3, 2.71], "net_spin_μB": 1, "structure": "One Ga lies on a 6-fold site of Al, with 1 N at 1.90 Å and 5 O at 1.90 to 2.09 Å. One N lies on a 4-fold site of O, with 3 Al at 1.89 to 2.03 Å and 1 Ga at 1.90 Å. Those two atoms are 1.90 Å apart. Its largest moments, in μB, are 0.81 on N.", "energy_eV": {"HSE06": -3056.033}, "of_which_Kumagai_Oba_correction_eV": 0, "nearest_atoms": ["Ga 0.85 0.05 -0.41", "N -0.85 -0.05 0.41", "Al -1.56 1.46 1.29", "O 1.61 1.59 0.41", "O 1.79 -1.40 0.40", "Al -1.62 -1.35 1.73", "O 2.32 0.01 -1.80", "Al -1.53 -1.41 -0.93", "O 0.12 1.33 -1.82", "O 0.09 -1.27 -1.83", "O -3.04 -1.38 0.41", "O -0.83 -2.64 0.39"], "next_state_found": {"method": "HSE06", "higher_by_eV": {"HSE06": 0.03}, "net_spin_μB": 1, "structure": "One N lies on a 4-fold site of O, with 3 Al at 1.89 to 2.02 Å and 1 Ga at 2.07 Å. One Ga lies on a 6-fold site of Al, with 5 O at 1.89 to 2.09 Å and 1 N at 2.07 Å. Those two atoms are 2.07 Å apart. Its largest moments, in μB, are 0.81 on N."}}, {"method": "HSE06", "charge": -1, "stable_for_fermi_levels_eV": [2.71, 8.11], "net_spin_μB": 0, "structure": "One Ga lies on a 6-fold site of Al, with 1 N at 1.83 Å and 5 O at 1.91 to 2.13 Å. One N lies on a 4-fold site of O, with 3 Al at 1.82 to 1.89 Å and 1 Ga at 1.83 Å. Those two atoms are 1.83 Å apart.", "energy_eV": {"HSE06": -3053.321}, "of_which_Kumagai_Oba_correction_eV": 0.126, "nearest_atoms": ["Ga 0.36 0.76 0.35", "N -0.36 -0.76 -0.35", "Al -1.98 -0.58 -1.16", "Al 0.36 -1.92 -1.65", "Al 0.37 -1.91 0.96", "O -0.58 2.26 -0.36", "O 2.13 0.93 -0.37", "O -1.11 0.84 1.88", "O 1.14 2.08 1.83", "O 1.14 -0.49 1.89", "O -0.34 -3.28 -0.34", "O 1.90 -1.97 -0.36"], "next_state_found": {"method": "HSE06", "higher_by_eV": {"HSE06": 0.16}, "net_spin_μB": 0, "structure": "One N lies on a 4-fold site of O, with 3 Al at 1.82 to 1.90 Å and 1 Ga at 1.92 Å. One Ga lies on a 6-fold site of Al, with 1 N at 1.92 Å and 5 O at 1.92 to 2.11 Å. Those two atoms are 1.92 Å apart."}}, {"method": "HSE06", "charge": -2, "stable_for_fermi_levels_eV": null, "net_spin_μB": 1, "structure": "One Ga lies 0.32 Å from a 6-fold site of Al, with 1 N at 1.84 Å and 5 O at 2.02 to 2.49 Å. One N lies on a 4-fold site of O, with 3 Al at 1.81 to 1.89 Å and 1 Ga at 1.84 Å. Those two atoms are 1.84 Å apart. Its largest moments, in μB, are 0.43 on Ga, 0.11 on O and 0.10 on O.", "energy_eV": {"HSE06": -3044.802}, "of_which_Kumagai_Oba_correction_eV": 0.577}, {"method": "HSE06", "charge": -3, "stable_for_fermi_levels_eV": null, "net_spin_μB": 0, "structure": "One N lies on a 4-fold site of O, with 3 Al at 1.83 to 1.90 Å and 1 Ga at 1.84 Å. One Ga lies between the sites, with 1 N at 1.84 Å, 2 O at 1.97 Å and 1 Al at 2.39 Å. A 6-fold site of Al is empty, 2.00 Å from the N and 1.25 Å from the Ga. Those two atoms are 1.84 Å apart.", "energy_eV": {"HSE06": -3036.897}, "of_which_Kumagai_Oba_correction_eV": 1.311}], "search": {"charges_tried": [-5, -4, -3, -2, -1, 0, 1, 2, 3, 4, 5], "r2SCAN_relaxations_in_the_small_cell": 619, "r2SCAN_relaxations_in_the_main_cell": 73, "HSE06_relaxations": 43}, "host_crystal": {"lattice": "relaxed in r²SCAN", "primitive_cell_Å": ["-4.7587 0.0000 0.0000", "2.3794 -4.1212 0.0000", "-2.3794 1.3737 4.3315"], "atoms_Å": ["Al -4.7587 0.0000 1.9243", "Al 0.0000 -2.7474 2.4072", "Al -2.3794 -1.3737 0.2415", "Al -2.3794 -1.3737 4.0901", "O -3.3008 0.0000 3.2487", "O -1.4579 -2.7474 1.0829", "O -3.1083 -2.8586 3.2487", "O -1.6504 0.1112 1.0829", "O -0.7289 -1.2626 3.2487", "O -4.0298 -1.4849 1.0829"], "static_permittivity_in_r2SCAN_xx_yy_zz": [9.3, 9.3, 11.3], "supercells": {"small": {"atoms": 80, "nearest_image_Å": 9.5}, "main": {"atoms": 190, "nearest_image_Å": 12.7, "matrix": [[-2, -3, -1], [0, 2, -1], [3, 0, -1]], "k_point": [0.23, -0.23, -0.25]}, "large": {"atoms": 380, "nearest_image_Å": 16.1}}}, "notes_on_the_results": {"notes_with_values_in_HSE06_unless_they_name_another_method": ["Ga_Al–N_O(+4) has a charge correction of 2.8 eV, so its energy is less sure.", "Ga_Al–N_O(+4) fits a point charge poorly, so its correction may be off by 0.2 eV, by a rough estimate.", "Ga_Al–N_O(+1) has another spin within 0.1 eV, so its spin is undecided.", "Ga_Al(-2) has more electrons than such parts usually hold, near the conduction band, so some may be the host's own.", "N_O(+4) has a charge correction of 2.7 eV, so its energy is less sure.", "N_O(+1) has another spin within 0.1 eV, so its spin is undecided.", "N_O(+5) has a state in which atoms of the host have joined or left their sites, which isn't counted, whether the host or a guest holds the further holes. It would lie under the less positive charges for a Fermi level below 0.24 eV."]}, "run_times": ["search of many r²SCAN relaxations, four at a time, in the small cell, 13 runs (80 atoms): 432 to 975 s each on 16 vCPUs (AMD EPYC, Intel Xeon).", "r²SCAN relaxation, in the main cell, 80 runs: 32 to 209 s each on 8 vCPUs (AMD EPYC, Intel Xeon).", "HSE06 band edges, in the primitive cell (10 atoms): 9 s on 32 vCPUs (AMD EPYC).", "r²SCAN band edges, in the primitive cell, 2 runs (10 atoms): 8 to 29 s each on 32 vCPUs (AMD EPYC).", "HSE06 relaxation, in the main cell, 44 runs: 5 to 16 s each on one H100.", "r²SCAN relaxation, in the large cell: 32 s on 32 vCPUs (AMD EPYC).", "r²SCAN relaxation, in the large cell, 7 runs: 5 to 10 s each on one H100.", "PBE0 relaxation, in the main cell, 8 runs: 5 to 9 s each on one H100.", "PBE0 band edges, in the primitive cell (10 atoms): 10 s on 32 vCPUs (AMD EPYC)."]}